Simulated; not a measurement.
{"formula": "Ca2Pd3InGe4", "space_group": "P-4m2", "property": "Bader charges", "method": {"name": "r²SCAN, with Bader's analysis of the density", "program": "our DFT code", "known_error": "In our tests on over 100 crystals, our DFT code's and VASP's mean charges of an element differed by 0.01 e in the median, and by about 0.3 e at most, in perchlorates, where our DFT code's match a calculation with all the electrons."}, "notes": ["Sites are numbered by element in the order of the structure's list, and are given only where an element's atoms differ by 0.05 e or more.", "A Bader charge is not an oxidation state: in a salt it's usually smaller, and in an alloy it also counts how the atoms share the space.", "Our own script averages the atoms' charges, and gives any maximum of the density on a bond between two like atoms of a non-metal or metalloid to those atoms.", "Electrons between the atoms, as in an electride, count as an atom's unless the density has a maximum there."], "structure": {"cell": {"a": 4.235, "c": 10.972}, "sites": [["Ca", "2g", 0, 0.5, 0.2582], ["Pd", "1a", 0, 0, 0], ["Pd", "2g", 0, 0.5, 0.6256], ["In", "1b", 0.5, 0.5, 0], ["Ge", "1c", 0.5, 0.5, 0.5], ["Ge", "1d", 0, 0, 0.5], ["Ge", "2g", 0, 0.5, 0.8483]], "relaxed_in": "r²SCAN", "starting_structure": "a calculated one from the Alexandria database"}, "values": {"mean_charges_e": {"Ca": 1.43, "Pd": -0.79, "In": 0.35, "Ge": -0.21}, "charges_of_unlike_sites_e": {"Pd1": -0.64, "Pd2": -0.87, "Ge1": 0.08, "Ge2": 0.08, "Ge3": -0.5}, "mean_basin_volumes_Å3": {"Ca": 14.2, "Pd": 22.2, "In": 20.2, "Ge": 20.4}}, "ground_state": {"method": "r²SCAN", "program": "our DFT code", "energy_above_hull_meV_per_atom": 56, "magnetic_order": "none"}, "run_times": {"this_property": ["Our DFT code, r²SCAN single point with Bader charges (10 atoms, 432 k-points): 46 s on 4 vCPUs (AMD EPYC)."]}}